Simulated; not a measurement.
{"formula": "Sr2Ag3Au", "space_group": "Cm", "property": "orbital make-up of the electronic states", "method": {"name": "r²SCAN, with Löwdin's projections of the states", "program": "our DFT code", "known_error": "In our tests on 61 crystals, our DFT code and VASP agreed within 0.05 eV on a centre and 1 point on a share nine times in ten, but another choice of orbitals often changes a share by 10 to 60% of itself, and typically moves a centre by 0.1 eV, or by 0.3 for an early metal's d and 0.7 for a metal's p."}, "notes": ["Our DFT code projects the states on free atoms' orbitals, made orthogonal by Löwdin's method, and our own script averages over energy, so counts and shares are approximate.", "A shell's centre is the mean energy of the middle 80% of its filled states, over all its element's atoms, and its marks are the means around their 10% and 90% points. Its count includes its share of the bonds, so a formally empty shell has one too.", "Energies are from the Fermi level, and states are counted down to −12 eV. A shell may have gaps between its marks, so its centre is a mean and needn't be a level. Weight in a distant band can pull a mark far out, and the centre too.", "Densities of states are of both spins, and are converged to about 5%, except beside narrow peaks and in dips. Those at the Fermi level are averaged over about 0.1 eV, so beside a steep edge they take in its tail.", "The empty d shell of Sr is projected on for the shares, and not for the counts.", "The d shell of Sr is wide enough to take in part of the neighbours' states, so its weight at the Fermi level can be too high.", "These states are calculated without spin–orbit coupling, which would split Au 5d."], "caution": "Some of these results are doubtful; see the notes after them.", "values": {"filled_shells": {"Ag 4d": {"electrons_per_atom": 9.9, "centre_eV": -4.95, "lower_mark_eV": -5.7, "upper_mark_eV": -3.8}, "Au 5d": {"electrons_per_atom": 9.8, "centre_eV": -4.49, "lower_mark_eV": -5.6, "upper_mark_eV": -3.6}}, "states_at_the_fermi_level_per_eV_per_atom": 0.33, "mean_states_per_eV_per_atom_in_ranges_from_the_fermi_level": {"−1.5 to 0 eV": 0.29, "−0.3 to 0 eV": 0.3, "0 to 0.3 eV": 0.35, "0 to 1.5 eV": 0.57}, "shares_at_the_fermi_level_percent": {"Sr 4d": 41, "Ag 4d": 4, "Au 5d": 2, "the rest": 54}, "states_at_the_fermi_level_per_eV_per_atom_of_its_element": {"Sr 4d": 0.4, "Ag 4d": 0.024, "Au 5d": 0.039}}, "structure": {"cell": {"a": 11.188, "b": 4.787, "c": 7.644, "beta": 132.35}, "sites": [["Sr", "2a", 0, 0, 0], ["Sr", "2a", 0.0864, 0, 0.5898], ["Ag", "2a", 0.3768, 0, 0.5755], ["Ag", "2a", 0.3813, 0, 0.1884], ["Ag", "2a", 0.7052, 0, 0.3989], ["Au", "2a", 0.7047, 0, 0.9979]], "relaxed_in": "r²SCAN", "starting_structure": "a calculated one from the Alexandria database"}, "ground_state": {"method": "r²SCAN", "program": "our DFT code", "energy_above_hull_meV_per_atom": 1, "magnetic_order": "none"}, "notes_on_the_results": {"notes": ["Within 1.5 eV of the Fermi level the density of states, per eV and atom and averaged over about 0.1 eV, is highest (0.79) at +1.10 eV. Within 1.5 eV of the Fermi level it is lowest (0.22) at −1.45 eV.", "The rest of the states lies in shells that aren't named, such as most elements' outer s, or in no orbital, as between the atoms. At the Fermi level it is so large that the named shells are a poor description. Most metals' empty p shells aren't projected on, so their neighbours' counts and shares take in part of that weight."]}, "run_times": {"this_property": ["Our DFT code, r²SCAN single point with density of states, 2 runs (6 atoms, 9×9×9 k-mesh, 16×16×16 k-mesh for the density of states): 88 s to 1.7 min each on 16 vCPUs (AMD EPYC).", "Of these, the runs added for the analysis of the shells (methods run: r²SCAN) used 27 vCPU-minutes.", "Of these, the runs added for the analysis of the Fermi level (methods run: r²SCAN) used 23 vCPU-minutes.", "A calculation may also rest on runs that weren't added for it."]}}